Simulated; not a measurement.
{"formula": "TaNi3", "space_group": "P2_1/m", "property": "relaxed structure and ground state", "method": {"name": "r²SCAN", "program": "dft", "spin_orbit_shift_from": {"band gap": "r²SCAN+SOC", "formation energy": "r²SCAN+SOC"}, "in_general": "The crystal is relaxed with density functional theory in a plane-wave PAW code, using r²SCAN, a meta-GGA functional, with spin. DFT starts from a learned potential's guess (PET-MAD or PET-OMat) where that lies near the starting structure, and from the starting structure too where the guess goes far. A few collinear magnetic orders are tried wherever a moment survives, and the relaxation keeps the starting symmetry unless such an order lowers it. All this is at 0 K, for perfectly ordered crystals, without zero-point energy, spin–orbit coupling, a Hubbard U or long-range dispersion forces."}, "structure": {"cell": {"a": 4.5, "b": 5.073, "c": 8.562, "beta": 100.86}, "sites": [["Ta", "2e", 0.1122, 0.25, 0.3782], ["Ta", "2e", 0.2896, 0.25, 0.8725], ["Ni", "2e", 0.7013, 0.25, 0.1266], ["Ni", "2e", 0.8661, 0.25, 0.6238], ["Ni", "4f", 0.2053, 0.0013, 0.1233], ["Ni", "4f", 0.3864, 0.5026, 0.6268]], "relaxed_in": "r²SCAN", "starting_structure": "a calculated one from the Materials Project", "before_relaxation": {"space_group": "P2_1/m", "cell": {"a": 4.5, "b": 5.078, "c": 8.564, "beta": 100.88}, "sites": [["Ta", "2e", 0.1125, 0.25, 0.3782], ["Ta", "2e", 0.2895, 0.25, 0.8725], ["Ni", "2e", 0.7021, 0.25, 0.1266], ["Ni", "2e", 0.8658, 0.25, 0.6238], ["Ni", "4f", 0.2058, 0.0013, 0.1232], ["Ni", "4f", 0.3859, 0.5026, 0.6267]]}}, "values": {"volume_Å3_per_atom": 12.0, "density_g_per_cm3": 12.36, "formation_energy_eV_per_atom": -0.34, "cohesive_energy_eV_per_atom": 5.82, "band_gap_eV": 0.0, "formation_energy_with_spin_orbit_eV_per_atom": -0.345, "band_gap_with_spin_orbit_eV": 0.0, "magnetic_order": "none"}, "notes_on_the_results": {"notes": ["Relaxed TaNi₃: space group P2_1/m, 16 atoms in the primitive cell, 12.00 Å³ per atom, 12.36 g/cm³", "Neighbours: Ta1 has 12 Ni at 2.54 to 2.62 Å [anticuboctahedron]. Ta2 has 12 Ni at 2.54 to 2.60 Å [cuboctahedron]. Ni1 has 4 Ta (2 at 2.54, 1 at 2.56 and 1 at 2.58 Å) and 8 Ni at 2.55 to 2.60 Å [cuboctahedron]. Ni2 has 8 Ni at 2.51 to 2.66 Å and 4 Ta (2 at 2.54, 1 at 2.55 and 1 at 2.58 Å) [anticuboctahedron]. Ni3 has 8 Ni at 2.52 to 2.60 Å and 4 Ta at 2.57 to 2.62 Å [cuboctahedron]. Ni4 has 8 Ni at 2.51 to 2.66 Å and 4 Ta (1 at 2.56, 1 at 2.57 and 2 at 2.59 Å) [anticuboctahedron]. The shortest Ta–Ta distance is 3.55 Å.", "Formation energy: −0.340 eV per atom, from bcc Ta (space group Im-3m) and ferromagnetic fcc Ni (space group Fm-3m).", "Cohesive energy: 5.82 eV per atom, from free atoms. The elements' own are Ta 7.96, Ni 4.65. The calculated values leave out spin–orbit coupling, which lowers the cohesive energy of this crystal by 0.17 eV per atom, to 5.65. That estimate combines the change in its formation energy with those in the elements' own cohesive energies.", "Magnetism: no moments. No lower state came from starting with parallel spins.", "Band gap (r²SCAN): none, so it is a metal. The density of states at the Fermi level, averaged over about 0.1 eV, is 0.43 per eV per atom.", "In r²SCAN it is a metal with spin–orbit coupling and without it. The coupling lowers the density of states at the Fermi level by 0.01 per eV per atom, to 0.42.", "In r²SCAN the coupling lowers the formation energy by 0.005 eV per atom, to −0.345."]}, "run_times": {"this_calculation": ["r²SCAN single point, 4 runs (16 atoms): from 23 s (48 k-points, spin-polarised) to 42 s (168 k-points, light settings) on 4 vCPUs, summing to 2.2 min.", "r²SCAN single point (16 atoms, 440 k-points): 16 s on 16 vCPUs (AMD EPYC).", "r²SCAN relaxation (16 atoms, 192 k-points, 6 steps): 18 s on 16 vCPUs (AMD EPYC).", "r²SCAN single point with band energies (16 atoms, 270 k-points, bands at 326 k-points): 20 s on 16 vCPUs (AMD EPYC).", "r²SCAN single point with density of states (16 atoms, 112 k-points, 896-point k-mesh for the density of states): 18 s on 16 vCPUs (AMD EPYC).", "r²SCAN+SOC single point with density of states (16 atoms, 112 k-points, 896-point k-mesh for the density of states): 79 s on 16 vCPUs (AMD EPYC).", "Together these used 49 vCPU-minutes."]}}